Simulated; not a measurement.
{"title": "First ligand exchange, on hydroxylated β-Ga₂O₃(010), with 5.8 terminal OH and 5.8 bridging OH per nm²: GaCl₃ monomer binds at O–H and loses Cl as HCl", "sort": "first ligand exchange", "process": "Steps of this sort occur in a precursor's half-cycle of atomic layer deposition. These molecules and this surface are one of many combinations that were calculated for comparison, and need not be a working process.", "equation": "O–H* + GaCl₃ → O–GaCl₂* + HCl", "notation": "A star marks what is bound to the surface. GaCl₃ arrives as a monomer. Such compounds can form dimers or chains, and the energies leave out what it takes to part those.", "surface": "hydroxylated β-Ga₂O₃(010), with 5.8 terminal OH and 5.8 bridging OH per nm²", "molecules": ["GaCl₃, gallium trichloride", "HCl, hydrogen chloride"], "series": [{"series": "on several surfaces: GaCl₃ monomer binds at X–H and loses Cl as HCl", "what_changes": "the surface", "here": "hydroxylated β-Ga₂O₃(010), with 5.8 terminal OH and 5.8 bridging OH per nm²"}, {"series": "on hydroxylated β-Ga₂O₃(010), with 5.8 terminal OH and 5.8 bridging OH per nm²: MCl₃ binds at O–H and loses Cl as HCl", "what_changes": "the central atom M", "here": "Ga (monomer)"}, {"series": "on hydroxylated β-Ga₂O₃(010), with 5.8 terminal OH and 5.8 bridging OH per nm²: GaL₃ binds at O–H and loses L as HL", "what_changes": "the ligand L", "here": "Cl (monomer)"}, {"series": "on hydroxylated β-Ga₂O₃(010), with 5.8 terminal OH and 5.8 bridging OH per nm²: GaCl₃ monomer loses one Cl after another, the first as it arrives from the gas", "what_changes": "the number of ligands already lost", "here": 0}], "method": {"slab": "The slab was cut from the bulk crystal, with 6 planes, of which the lowest 2 are held. Water was split on it, at places that were sought with the learned potential PET-MAD and ranked in r²SCAN+rVV10. Its back has the same ending, which is held too. The cell has r²SCAN+rVV10's own lattice constants. For this record DFT relaxed all but the 64 held atoms of the slab's 168 (Ga₄₈H₃₂O₈₈), in a periodic cell of 11.59 by 12.21 Å at 104° (1.37 nm²) that is 27.5 Å high. Any DFT that went into making the slab beforehand, as for its lattice constants, was done in our DFT code, another plane-wave PAW code.", "dft": "Plane-wave PAW DFT in VASP 6.6.1, with a cutoff of 500 eV, the Γ point alone, Gaussian smearing of 0.01 eV and a dipole correction. Each gas is one molecule in a box, at the same cutoff. The PAW datasets are VASP's Cl_h, Ga_d, H_GW and O_GW_new, whose projectors are applied in real space on slabs. Structures were converged on r²SCAN+rVV10's own forces, to 0.03 eV/Å unless a doubt says otherwise, by our optimiser, in which a learned potential only chooses the next point. Each energy is then a single point from a fresh start, with its total moment held at a whole number. Where a closed shell on a slab had orbitals that polarise easily, or a narrow gap, a start with opposed moments was tried too, and a triplet if that won, if the gap was narrow or, in r²SCAN+rVV10, if one atom had filled and empty levels close together. A molecule with a small gap was tried at other total moments. Other methods began from r²SCAN+rVV10's moments, and on a slab kept an open shell's total. The lowest state is given, and that search can miss a lower one. The values in HSE06-D3(BJ), rev-vdW-DF2 and RPBE are such single points on r²SCAN+rVV10's structures, and not those methods' own minima or saddles. RPBE has no dispersion term, so can put a state that dispersion binds, as it does a large adsorbed molecule, far too high. Short launches in RPBE start each run, seed its spins, and print the charges of r²SCAN+rVV10's orbitals, which they then hold still. Their energies and forces, of which VASP can warn, aren't used.", "search": "Paths were searched with the potential PET-MAD (PET-MAD-S 1.6, learned from r²SCAN without spin), with D3(BJ) added. From 32 choices of reacting atoms it relaxed 224 poses with the bonds half made, tried to climb from 39 of them to saddles, and drove the bonds from 20 other starts, and found 8 paths, repeats included. The choices were of these sorts: at an OH bonded to one Ga, with that group's own hydrogen; at an OH bonded to one Ga, with the proton of a neighbour, an OH bonded to one Ga; at an OH bonded to one Ga, with the proton of a neighbour, an OH bonded to two Ga; at an OH bonded to two Ga, with that group's own hydrogen, from a start that also touches an OH bonded to one Ga; at an OH bonded to one Ga, with that group's own hydrogen, from a start that also touches an OH bonded to two Ga. A second learned potential made 173 further searches for saddles and relaxed 200 poses of the adsorbed gas. 2 of the lowest paths were then tried in DFT. A path, or another reaction altogether, may exist.", "zero_point_terms": "They are harmonic, from the vibrations of 11 atoms at and around the reacting bonds, with all the others held. Each is for r²SCAN+rVV10's own states, and needn't suit a method whose value is between others. DFT's are from central differences of 0.03 Å, which soften the turning of an X–H, so that a free H₂'s or HF's reads up to about 200i cm⁻¹. "}, "known_errors": ["This sort of step missed our check against measurements. Against 4 measured apparent activation energies, of silanes with silica's OH and of water with Al–CH₃, with zero-point terms added, r²SCAN+rVV10 was off by 0.27 eV on average (31% of their mean size), and too low in 2. On the same structures the error was 0.26 eV (30%) in HSE06-D3(BJ), 0.28 eV (33%) in rev-vdW-DF2, 0.48 eV (56%) in RPBE. Of 5 differences over 0.3 eV between those cases, r²SCAN+rVV10 had the right sign in 3, and was off by 0.45 eV (55%) on average. One reference was measured in supercritical CO₂, and one is our slope through two measured rates. No barrier of a metal precursor, or on a nitride, was checked. As a rough test of energies, one molecule's ligand exchanges in r²SCAN+rVV10 released this share of a whole cycle's measured heat, which includes the film's condensation: 72% for Al₂O₃. These checks, and any counts of repeated searches, are from calculations in our DFT code, another code. On our DFT code's structures for 81 cases, VASP's barriers and energies differed from that code's by a mean 0.016 eV in r²SCAN+rVV10 (1.4% of their mean size), by 0.009 eV or less in HSE06-D3(BJ) and RPBE (under 1%), and by 0.031 eV in rev-vdW-DF2 (3%). In the 38 quickest of 64 cases that were repeated whole, r²SCAN+rVV10's values differed by a median 0.013 eV (1%). But three of those searches ended with another path or site, and had values up to fourfold, or 1.5 eV, apart.", "In 97 random steps of this kind, searched with one potential, a second search with twice the tries found a path more than 0.1 eV lower, or one with no barrier, in 16, where barriers averaged 0.9 eV. Three slower ones hadn't ended, and neither search can find a mechanism that wasn't among its routes.", "In our DFT code, a finer k-mesh moved barriers and reaction energies by under 0.01 eV on average (under 1%), and by 0.17 eV at most.", "Energies are electronic ones, extrapolated to no smearing, with no zero-point, thermal or entropy terms and no spin–orbit coupling. They hold for this slab and coverage, and the slab's size wasn't varied for this case."], "reacting_bonds": {"where_the_product's_search_began": "at an OH bonded to two Ga, with that group's own hydrogen, from a start that also touches an OH bonded to one Ga", "bonds_to_form": ["H147–Cl171", "Ga169–O135"], "bonds_to_break": ["O135–H147"], "pairs_that_the_search_drew_together": ["Ga169–O153"], "bonds_free_to_break_or_stay": ["Ga169–Cl171"]}, "outcome": "No path for this step was found, so the barrier is unknown. One search ended thus: “The search hadn't ended after 147 DFT calculations.” The surface after the step is the product that the potential put first, relaxed by DFT. The lowest product found is another.", "values": [{"quantity": "barrier", "definition": "No path was found.", "eV": null}, {"quantity": "adsorption energy", "definition": "The energy of the adsorbed complex less that of the reactants apart. It's negative where the gas binds, before it reacts. Only places near the reacting sites were searched.", "eV": {"r²SCAN+rVV10": -1.96, "HSE06-D3(BJ)": -1.94, "rev-vdW-DF2": -1.66, "RPBE": -0.57}, "agreement": "The slab's 3 methods with dispersion agree on the sign, and span 0.30 eV, or 15% of r²SCAN+rVV10's value. RPBE, without dispersion, has the same sign as r²SCAN+rVV10.", "zero_point_term_to_add_eV": {"r²SCAN+rVV10": 0.02}}, {"quantity": "reaction energy", "definition": "The energy of the products apart less that of the reactants apart. It's negative where the step releases energy.", "eV": {"r²SCAN+rVV10": -1.28, "HSE06-D3(BJ)": -1.23, "rev-vdW-DF2": -0.95, "RPBE": -0.09}, "agreement": "The slab's 3 methods with dispersion agree on the sign, and span 0.33 eV, or 26% of r²SCAN+rVV10's value. RPBE, without dispersion, has the same sign as r²SCAN+rVV10.", "zero_point_term_to_add_eV": {"r²SCAN+rVV10": -0.11}}, {"quantity": "reaction energy to the lowest product found", "definition": "The same equation's energy, to the lowest product of a separate search over sites and conformers, which a learned potential proposed and DFT relaxed. No path to that product was calculated. This case's series take this value. Its route or site, before it relaxed: with the Ga set on two O of the face's, in a search over the places beside its anchor. In it O135 is bonded to Ga109, Ga169 and Ga127; Ga169 is bonded to O135, O153, O155, Cl170 and Cl172.", "eV": {"r²SCAN+rVV10": -1.45, "HSE06-D3(BJ)": -1.41, "rev-vdW-DF2": -1.14, "RPBE": -0.32}, "agreement": "The slab's 3 methods with dispersion agree on the sign, and span 0.31 eV, or 21% of r²SCAN+rVV10's value. RPBE, without dispersion, has the same sign as r²SCAN+rVV10."}], "notes": ["HSE06-D3(BJ)'s exact exchange is on VASP's coarser grid (PRECFOCK = Fast). "], "states": {"about": "All of these are r²SCAN+rVV10's, unless a key names another method. An atom's number is its place in the cell, and a bonded neighbour is any atom within about 1.3 times the sum of the covalent radii, which at a saddle can be a mere contact. Energies count from the surface before the step, with any arriving gas far away. Stiff vibrations are the harmonic ones above 1300 cm⁻¹, of the atoms around the reacting bonds alone. A slab's gap and edges are those of the whole thin slab at its k-points, surface states and underside included, so they aren't the material's own. Where a molecule has no bound empty level, its LUMO is a state of its box. The dipole is the whole cell's, and is positive where its positive end is on top. Bader's charges are from VASP's smooth valence density, in basins that critic2 found, and in tests lay up to 0.23 e from those of our DFT code (about 6% of Si's, and 10% of H's). ", "in_order": [{"state": "the surface before the step", "is": "a minimum", "lengths_Å": {"O135–H147": 0.99}, "stiff_vibrations_per_cm": [3260, 3826], "bonded_neighbours_Å": {"O135": "H147 0.99, Ga109 1.86, Ga127 1.94", "H147": "O135 0.99", "O153": "H167 0.96, Ga125 1.90"}, "bader_charges_e": {"O135": -1.31, "H147": 0.68, "O153": -1.32}, "gap_eV": {"r²SCAN+rVV10": 3.4, "HSE06-D3(BJ)": 4.62}, "band_edges_from_the_vacuum_eV": {"r²SCAN+rVV10": {"highest_filled": -6.92, "lowest_empty": -3.52}, "HSE06-D3(BJ)": {"highest_filled": -7.8, "lowest_empty": -3.18}}, "dipole_e_Å": -0.06}, {"state": "the arriving gas", "is": "a molecule of GaCl₃", "lengths_Å": {"Ga169–Cl171": 2.1}, "bonded_neighbours_Å": {"Ga169": "Cl172 2.10, Cl170 2.10, Cl171 2.10", "Cl171": "Ga169 2.10"}, "bader_charges_e": {"Ga169": 1.57, "Cl171": -0.52}, "homo_lumo_gap_eV": {"r²SCAN+rVV10": 5.63, "HSE06-D3(BJ)": 6.59}}, {"state": "the adsorbed complex", "is": "a minimum off the path, the lowest that was found with the gas whole, which may lie at another site", "energy_eV": -1.96, "lengths_Å": {"Ga169–Cl171": 2.12, "Ga169–O155": 1.91, "Cl172–Ga127": 2.76}, "stiff_vibrations_per_cm": [3001, 3699], "bonded_neighbours_Å": {"Ga127": "O129 1.87, O107 1.91, O135 1.92, O155 2.01, O112 2.02, Cl172 2.76", "O155": "H161 0.99, Ga169 1.91, Ga127 2.01", "Ga169": "O155 1.91, Cl171 2.12, Cl170 2.16, Cl172 2.21", "Cl171": "Ga169 2.12", "Cl172": "Ga169 2.21, Ga127 2.76"}, "bader_charges_e": {"Ga127": 1.97, "O155": -1.33, "Ga169": 1.68, "Cl171": -0.56, "Cl172": -0.6, "sum over the atoms from the gas": -0.08}, "gap_eV": {"r²SCAN+rVV10": 3.39, "HSE06-D3(BJ)": 4.57}, "dipole_e_Å": -0.58, "other_bonds_since_the_reactants": "Ga127–Cl172 and O155–Ga169 formed"}, {"state": "the surface after the step", "is": "a minimum", "lengths_Å": {"Ga169–O135": 1.89, "Ga169–O153": 1.93}, "stiff_vibrations_per_cm": [3778], "bonded_neighbours_Å": {"O135": "Ga109 1.84, Ga169 1.89, Ga127 1.92", "O153": "H167 0.96, Ga169 1.93, Ga125 1.94", "Ga169": "O135 1.89, O153 1.93, O155 2.07, Cl172 2.18, Cl170 2.35"}, "bader_charges_e": {"O135": -1.28, "O153": -1.29, "Ga169": 1.83}, "gap_eV": {"r²SCAN+rVV10": 3.41, "HSE06-D3(BJ)": 4.63}, "band_edges_from_the_vacuum_eV": {"r²SCAN+rVV10": {"highest_filled": -7.41, "lowest_empty": -4.0}, "HSE06-D3(BJ)": {"highest_filled": -8.28, "lowest_empty": -3.65}}, "dipole_e_Å": -0.43, "other_bonds_since_the_reactants": "Ga126–Cl170 and O155–Ga169 formed"}, {"state": "the leaving gas", "is": "a molecule of HCl", "lengths_Å": {"H147–Cl171": 1.28}, "stiff_vibrations_per_cm": [2974], "bonded_neighbours_Å": {"H147": "Cl171 1.28", "Cl171": "H147 1.28"}, "bader_charges_e": {"H147": 0.29, "Cl171": -0.29}, "homo_lumo_gap_eV": {"r²SCAN+rVV10": 7.8, "HSE06-D3(BJ)": 8.31}}]}, "structures": {"about": "Positions in Å of the reacting groups and the atoms that hold them, with the vacuum along +z. The slab is periodic in its plane, so two bonded atoms may be printed a cell apart. The minima and saddles are r²SCAN+rVV10's.", "the surface before the step": "Ga109 5.88 4.89 14.10; Ga125 3.22 4.00 15.54; Ga126 9.01 4.00 15.54; Ga127 5.50 7.85 15.56; O135 5.91 5.95 15.64; H147 5.45 5.45 16.36; O153 4.55 4.05 16.90; O155 4.43 7.51 17.05; H167 4.25 4.04 17.81", "the surface after the step": "Ga109 5.87 4.88 14.16; Ga125 3.11 4.02 15.51; Ga126 8.90 4.01 15.66; Ga127 5.57 7.82 15.49; O135 5.87 5.93 15.68; O153 4.07 4.27 17.18; O155 4.66 7.38 17.15; H167 3.96 3.62 17.88; Ga169 5.51 5.53 17.49; Cl170 7.28 4.00 17.65; Cl172 5.45 5.92 19.63"}, "run_times": ["search for the step's paths with the learned potential PET-MAD and D3(BJ) (172 atoms): 10,838 s on 16 vCPUs (AMD EPYC).", "first guesses at the step's saddles with the learned potential PET-MAD and D3(BJ) (172 atoms): 667 s on 16 vCPUs (AMD EPYC).", "searches for saddles and their ends with a learned potential, and not DFT, 3 runs (172 atoms): 59 to 557 s each on one shared H100.", "turning groups about their bonds, with no energies: 5 s on 4 vCPUs (AMD EPYC).", "relaxations with a learned potential, and not DFT, 2 runs (170 to 172 atoms): 37 to 47 s each on one shared H100.", "checks of the proposed structures with the learned potential PET-MAD and D3(BJ), 2 runs (172 atoms): 39 to 403 s each on 8 vCPUs (AMD EPYC, Intel Xeon).", "r²SCAN+rVV10 relaxation in VASP, with the learned potential PET-MAD choosing the steps, 10 runs (168 to 172 atoms): 866 to 2,528 s each on 32 vCPUs (AMD EPYC, Intel Xeon).", "r²SCAN+rVV10 single point in VASP, after a rough start in RPBE, 10 runs (168 to 172 atoms): 585 to 1,042 s each on 32 vCPUs (AMD EPYC, Intel Xeon).", "r²SCAN+rVV10 relaxation of a molecule in VASP, with the learned potential PET-MAD choosing the steps, 2 runs (2 to 4 atoms): 80 to 239 s each on 8 vCPUs (Intel Xeon).", "r²SCAN+rVV10 single point of a molecule in VASP, after a rough start in RPBE, 2 runs (2 to 4 atoms): 86 to 196 s each on 8 vCPUs (Intel Xeon).", "r²SCAN+rVV10 search for saddles and their ends in VASP, with the learned potential PET-MAD choosing the steps (172 atoms): 86,435 s on 32 vCPUs (AMD EPYC).", "search for the lowest product with the learned potential PET-MAD and D3(BJ) (172 atoms): 787 s on 16 vCPUs (AMD EPYC).", "relaxations with the learned potential PET-MAD and D3(BJ) (170 atoms): 121 s on 16 vCPUs (Intel Xeon).", "rev-vdW-DF2 single point in VASP, after a rough start in RPBE, 4 runs (168 to 172 atoms): 702 to 1,032 s each on 16 vCPUs (AMD EPYC, Intel Xeon).", "RPBE single point in VASP, after a rough start in RPBE, 4 runs (168 to 172 atoms): 451 to 624 s each on 16 vCPUs (AMD EPYC, Intel Xeon).", "HSE06-D3(BJ) single point in VASP, after a rough start in RPBE, 4 runs (168 to 172 atoms): 1,271 to 2,801 s each on 32 vCPUs (AMD EPYC, Intel Xeon).", "rev-vdW-DF2 single point of a molecule in VASP, after a rough start in RPBE, 2 runs (2 to 4 atoms): 36 to 91 s each on 8 vCPUs (AMD EPYC, Intel Xeon).", "RPBE single point of a molecule in VASP, after a rough start in RPBE, 2 runs (2 to 4 atoms): 15 to 43 s each on 8 vCPUs (AMD EPYC, Intel Xeon).", "HSE06-D3(BJ) single point of a molecule in VASP, after a rough start in RPBE, 2 runs (2 to 4 atoms): 27 to 60 s each on 8 vCPUs (AMD EPYC, Intel Xeon).", "r²SCAN+rVV10 force constants by finite differences in VASP, 3 runs (168 to 172 atoms): 14,893 to 24,519 s each on 32 vCPUs (AMD EPYC, Intel Xeon).", "r²SCAN+rVV10 force constants by finite differences in VASP, 2 runs (2 to 4 atoms): 274 to 1,591 s each on 8 vCPUs (AMD EPYC, Intel Xeon)."]}